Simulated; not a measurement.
{"formula": "C19H14F3OP", "space_group": "P-1", "property": "electric field gradients and quadrupole couplings", "method": {"name": "r²SCAN+rVV10", "program": "dft", "known_error": "In our tests on 74 crystals, 83 quadrupole couplings of various elements lay typically 10% from the measured ones, and within 25% four times in five, though small ones can be far off."}, "notes": ["The gradients are for atoms at rest. Vzz is the tensor's principal value of largest size. A coupling is the size of eQVzz/h, for the isotope's tabulated quadrupole moment Q (Stone, IAEA, INDC(NDS)-0833, 2021). A site's number counts its element's sites in the structure's order.", "Our tests had no ²H. Where water or a CH₃, NH₃ or NH₄ group turns, a measured coupling is an average, and can be far smaller.", "The remaining notes are on the crystal's structure and ground state.", "In a crystal of molecules, the gap in r²SCAN+rVV10 was typically 35 to 45% narrower than by G₀W₀ in our tests."], "caution": "Some of these results are doubtful; see the notes after them.", "values": {"sites": {"C1": {"Vzz_1e21_V_per_m2": 3.17, "asymmetry": 0.16}, "C2": {"Vzz_1e21_V_per_m2": -1.78, "asymmetry": 0.84}, "C3": {"Vzz_1e21_V_per_m2": 2.93, "asymmetry": 0.12}, "C4": {"Vzz_1e21_V_per_m2": 2.22, "asymmetry": 0.37}, "C5": {"Vzz_1e21_V_per_m2": 2.91, "asymmetry": 0.11}, "C6": {"Vzz_1e21_V_per_m2": 3.28, "asymmetry": 0.21}, "C7": {"Vzz_1e21_V_per_m2": -4.02, "asymmetry": 0.03}, "C8": {"Vzz_1e21_V_per_m2": 3.26, "asymmetry": 0.13}, "C9": {"Vzz_1e21_V_per_m2": 3.37, "asymmetry": 0.08}, "C10": {"Vzz_1e21_V_per_m2": 3.62, "asymmetry": 0.09}, "C11": {"Vzz_1e21_V_per_m2": 2.12, "asymmetry": 0.49}, "C12": {"Vzz_1e21_V_per_m2": 2.25, "asymmetry": 0.39}, "C13": {"Vzz_1e21_V_per_m2": 3.17, "asymmetry": 0.11}, "C14": {"Vzz_1e21_V_per_m2": 3.12, "asymmetry": 0.06}, "C15": {"Vzz_1e21_V_per_m2": 3.03, "asymmetry": 0.11}, "C16": {"Vzz_1e21_V_per_m2": 3.49, "asymmetry": 0.18}, "C17": {"Vzz_1e21_V_per_m2": 3.09, "asymmetry": 0.1}, "C18": {"Vzz_1e21_V_per_m2": 3.33, "asymmetry": 0.09}, "C19": {"Vzz_1e21_V_per_m2": 3.42, "asymmetry": 0.05}, "H1": {"Vzz_1e21_V_per_m2": 2.84, "asymmetry": 0.07, "isotope": "2H", "quadrupole_coupling_size_MHz": 0.196, "highest_NQR_line_MHz": 0.15}, "H2": {"Vzz_1e21_V_per_m2": 2.89, "asymmetry": 0.06, "isotope": "2H", "quadrupole_coupling_size_MHz": 0.2, "highest_NQR_line_MHz": 0.153}, "H3": {"Vzz_1e21_V_per_m2": 2.86, "asymmetry": 0.06, "isotope": "2H", "quadrupole_coupling_size_MHz": 0.197, "highest_NQR_line_MHz": 0.151}, "H4": {"Vzz_1e21_V_per_m2": 2.83, "asymmetry": 0.06, "isotope": "2H", "quadrupole_coupling_size_MHz": 0.195, "highest_NQR_line_MHz": 0.149}, "H5": {"Vzz_1e21_V_per_m2": 2.89, "asymmetry": 0.05, "isotope": "2H", "quadrupole_coupling_size_MHz": 0.2, "highest_NQR_line_MHz": 0.152}, "H6": {"Vzz_1e21_V_per_m2": 2.83, "asymmetry": 0.05, "isotope": "2H", "quadrupole_coupling_size_MHz": 0.195, "highest_NQR_line_MHz": 0.149}, "H7": {"Vzz_1e21_V_per_m2": 2.86, "asymmetry": 0.06, "isotope": "2H", "quadrupole_coupling_size_MHz": 0.198, "highest_NQR_line_MHz": 0.151}, "H8": {"Vzz_1e21_V_per_m2": 2.82, "asymmetry": 0.05, "isotope": "2H", "quadrupole_coupling_size_MHz": 0.195, "highest_NQR_line_MHz": 0.149}, "H9": {"Vzz_1e21_V_per_m2": 2.84, "asymmetry": 0.07, "isotope": "2H", "quadrupole_coupling_size_MHz": 0.196, "highest_NQR_line_MHz": 0.151}, "H10": {"Vzz_1e21_V_per_m2": 2.85, "asymmetry": 0.06, "isotope": "2H", "quadrupole_coupling_size_MHz": 0.197, "highest_NQR_line_MHz": 0.15}, "H11": {"Vzz_1e21_V_per_m2": 2.92, "asymmetry": 0.04, "isotope": "2H", "quadrupole_coupling_size_MHz": 0.202, "highest_NQR_line_MHz": 0.154}, "H12": {"Vzz_1e21_V_per_m2": 2.86, "asymmetry": 0.06, "isotope": "2H", "quadrupole_coupling_size_MHz": 0.198, "highest_NQR_line_MHz": 0.151}, "H13": {"Vzz_1e21_V_per_m2": 2.67, "asymmetry": 0.06, "isotope": "2H", "quadrupole_coupling_size_MHz": 0.184, "highest_NQR_line_MHz": 0.141}, "H14": {"Vzz_1e21_V_per_m2": 2.83, "asymmetry": 0.04, "isotope": "2H", "quadrupole_coupling_size_MHz": 0.195, "highest_NQR_line_MHz": 0.149}, "P": {"Vzz_1e21_V_per_m2": -2.14, "asymmetry": 0.9}, "O": {"Vzz_1e21_V_per_m2": 8.44, "asymmetry": 0.08, "Vzz_axis": "towards a neighbouring P", "isotope": "17O", "quadrupole_coupling_size_MHz": 5.23, "highest_NQR_line_MHz": 1.57}, "F1": {"Vzz_1e21_V_per_m2": 27.2, "asymmetry": 0.05}, "F2": {"Vzz_1e21_V_per_m2": 27.2, "asymmetry": 0.02}, "F3": {"Vzz_1e21_V_per_m2": 27.5, "asymmetry": 0.03}}}, "structure": {"cell": {"a": 8.334, "b": 9.708, "c": 10.829, "alpha": 64.66, "beta": 76.17, "gamma": 73.14}, "sites": [["C", "2i", 0.0012, 0.2415, 0.0718], ["C", "2i", 0.0594, 0.78, 0.6932], ["C", "2i", 0.0524, 0.315, 0.7076], ["C", "2i", 0.1067, 0.7931, 0.8036], ["C", "2i", 0.0915, 0.1531, 0.7667], ["C", "2i", 0.0922, 0.2624, 0.2913], ["C", "2i", 0.1693, 0.8086, 0.556], ["C", "2i", 0.152, 0.2853, 0.056], ["C", "2i", 0.1599, 0.3943, 0.5963], ["C", "2i", 0.1987, 0.2937, 0.1667], ["C", "2i", 0.2393, 0.0702, 0.7156], ["C", "2i", 0.3267, 0.8064, 0.9664], ["C", "2i", 0.3297, 0.9122, 0.021], ["C", "2i", 0.3059, 0.3119, 0.5442], ["C", "2i", 0.3696, 0.6464, 0.0451], ["C", "2i", 0.3466, 0.1498, 0.6038], ["C", "2i", 0.3739, 0.8584, 0.1526], ["C", "2i", 0.418, 0.5924, 0.1747], ["C", "2i", 0.4194, 0.6991, 0.2287], ["H", "2i", 0.0051, 0.0911, 0.8508], ["H", "2i", 0.0329, 0.7662, 0.0149], ["H", "2i", 0.0633, 0.6206, 0.2537], ["H", "2i", 0.1299, 0.2677, 0.3778], ["H", "2i", 0.1284, 0.5204, 0.5486], ["H", "2i", 0.2328, 0.3112, 0.9576], ["H", "2i", 0.2985, 0.0365, 0.961], ["H", "2i", 0.319, 0.3198, 0.16], ["H", "2i", 0.3656, 0.5641, 0.0033], ["H", "2i", 0.3739, 0.9416, 0.1949], ["H", "2i", 0.3886, 0.3725, 0.4563], ["H", "2i", 0.4563, 0.6582, 0.3301], ["H", "2i", 0.4552, 0.4676, 0.2321], ["H", "2i", 0.4594, 0.0857, 0.5622], ["P", "2i", 0.2962, 0.8604, 0.7902], ["O", "2i", 0.4494, 0.7929, 0.7139], ["F", "2i", 0.0857, 0.8225, 0.4577], ["F", "2i", 0.2283, 0.9398, 0.5083], ["F", "2i", 0.3049, 0.6895, 0.5619]], "relaxed_in": "r²SCAN+rVV10", "starting_structure": "a measured one from the Crystallography Open Database"}, "ground_state": {"method": "r²SCAN+rVV10", "program": "dft", "energy_above_hull_meV_per_atom": 221, "magnetic_order": "none"}, "notes_on_the_results": {"notes": ["By Löwdin's projections, O's p orbital along the axis of Vzz holds 1.54 electrons, and the two across it 1.76 each on average. These counts move charge from anions to cations, so they compare only between sites with like neighbours, and to about 0.03 electron. In our tests such counts followed large changes of a gradient, but not always those of about 10%.", "Where the asymmetry is near 1, Vzz's sign and axis say little.", "The remaining notes are on the crystal's structure and ground state.", "Its volume ends 6% smaller than in the measured structure from which it began. The calculation leaves out thermal and zero-point expansion."]}, "run_times": {"this_property": ["r²SCAN+rVV10 single point with electric field gradients (76 atoms, 64 k-points): 37 s on 16 vCPUs (Intel Xeon).", "r²SCAN+rVV10 single point (76 atoms, 64 k-points): 72 s on 16 vCPUs (Intel Xeon).", "Together these used 29 vCPU-minutes."]}}